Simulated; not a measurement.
{"formula": "Rb2AgBrF3", "space_group": "Amm2", "property": "relaxed structure and formation energy", "method": {"name": "r²SCAN", "program": "dft", "known_error": "On oxides and halides in our tests, it missed measured formation enthalpies by 0.07 eV per atom and volumes by 1% on average. Its competing phases and elements may have used any of our builds. Put on one zero, their energies agreed within 0.13 meV per atom in nine of ten, but about one magnetic run in fifty ended in another state."}, "notes": ["The hull is built from a list of measured and predicted phases of these elements, in the same method. Most of those were relaxed by a learned potential and then loosely by DFT, which in a few left the potential's cell as it was.", "In our tests the cohesive energies of 22 transition metals missed by 0.4 eV per atom on average, and a compound carries its elements' errors in proportion.", "A label such as F1 counts that element's sites, in the structure's order.", "The formation energy is relative to bcc Rb, fcc Ag, solid Br₂ and F₂ molecules.", "Our list of phases has no other structure of this formula, so none was compared.", "Its gap is called direct or indirect in the zone of the magnetic cell, which is twice as large as the crystal's primitive cell and folds its bands.", "r²SCAN can choose the wrong magnetic order, or give one to a crystal that really has none."], "caution": "Some of these results are doubtful; see the notes after them.", "values": {"formation_energy_eV_per_atom": -2.028, "energy_above_hull_meV_per_atom": 26, "cohesive_energy_eV_per_atom": 3.22, "band_gap_eV": 0.84, "gap_is_direct": false, "least_direct_gap_eV": 0.86, "density_g_per_cm3": 4.25, "volume_Å3_per_atom": 23.23, "magnetic_order": "antiferromagnetic", "kind_of_order_is_decided_in_this_method": true, "net_moment_μB_per_formula_unit": 0.0, "dimensions_of_bonding": 3, "is_polar": true, "nearest_neighbours_Å": {"Ag–F": 2.08, "Ag–Br": 2.49, "Rb–F": 2.81}, "neighbours": {"Rb": "6 F (2 at 2.81, 2 at 2.88 and 2 at 2.96 Å), 2 Ag at 3.76 Å, 2 Rb at 3.78 Å and 2 Br at 3.83 Å [2 more Br at 4.22 Å]", "Ag": "3 F (2 at 2.08 and 1 at 2.11 Å) and 1 Br at 2.49 Å [AgF₃Br square, angles 86 to 94°]", "Br": "1 Ag at 2.49 Å and 4 Rb at 3.83 Å", "F1": "1 Ag at 2.11 Å and 4 Rb at 2.88 Å", "F2": "1 Ag at 2.08 Å and 4 Rb (2 at 2.81 and 2 at 2.96 Å)"}, "shortest_distances_of_other_pairs_Å": {"Ag–Ag": 3.78}, "lowest_mixture_of_other_formulas": [{"formula": "RbAgF3", "space_group": "I4/mcm", "share_of_atoms": 0.476, "formation_energy_eV_per_atom": -2.067, "structure_is_from": "the Materials Project"}, {"formula": "RbF", "space_group": "Fm-3m", "share_of_atoms": 0.286, "formation_energy_eV_per_atom": -2.87, "structure_is_from": "the Materials Project"}, {"formula": "RbAgBr3", "space_group": "Pm-3m", "share_of_atoms": 0.238, "formation_energy_eV_per_atom": -1.051, "structure_is_from": "the Materials Project"}], "energy_above_that_mixture_meV_per_atom": 26}, "structure": {"cell": {"a": 3.781, "b": 10.711, "c": 8.031}, "sites": [["Rb", "4d", 0, 0.2005, 0], ["Ag", "2b", 0.5, 0, 0.3031], ["Br", "2b", 0.5, 0, 0.6136], ["F", "2b", 0.5, 0, 0.0408], ["F", "4e", 0.5, 0.1939, 0.2828]], "relaxed_in": "r²SCAN", "before_relaxation": {"source": "a calculated one from the Open Quantum Materials Database", "space_group": "Amm2", "cell": {"a": 3.741, "b": 10.255, "c": 7.808}, "sites": [["Rb", "4d", 0, 0.2053, 0], ["Ag", "2b", 0.5, 0, 0.2984], ["Br", "2b", 0.5, 0, 0.6195], ["F", "2b", 0.5, 0, 0.0224], ["F", "4e", 0.5, 0.2041, 0.2756]]}}, "notes_on_the_results": {"notes": ["DFT reaches this structure both by itself and after a learned potential has taken the relaxation's first steps. No distortion of lower symmetry was looked for, except any that an order of spins or orbitals brings, so the crystal may be unstable against one.", "Without a U, the gap in r²SCAN of a compound with moments on an open d shell can be several times too narrow."]}, "run_times": {"relaxation_and_ground_state": ["The learned potential PET-MAD, first guess at the structure, which DFT may not use (7 atoms): 12 s on 4 vCPUs (AMD EPYC).", "r²SCAN single point, 16 runs: from 10 s (7 atoms, 72 k-points, light settings) to 59 s (7 atoms, 384 k-points, spin-polarised) on 4 vCPUs (Intel Xeon), summing to 7.2 min.", "r²SCAN single point, 2 runs (14 atoms, 192 k-points, spin-polarised): 29 to 30 s each on 16 vCPUs (Intel Xeon).", "r²SCAN relaxation (7 atoms, 120 k-points, spin-polarised, 7 steps): 18 s on 16 vCPUs (Intel Xeon).", "r²SCAN relaxation (7 atoms, 54 k-points, spin-polarised, 5 steps): 29 s on 4 vCPUs (Intel Xeon).", "r²SCAN single point with band energies, 2 runs (14 atoms, 192 k-points, spin-polarised): 58 s (bands at 57 k-points) and 69 s (bands at 117 k-points) on 16 vCPUs (Intel Xeon).", "Together these used 86 vCPU-minutes."]}}